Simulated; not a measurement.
{"formula": "PtSiSb", "space_group": "Pbca", "property": "point defect", "of": {"defect": "Si vacancy"}, "method": {"name": "r²SCAN supercell at one k-point, searched from several starting structures in PBEsol, corrected for its size, and set against HSE06's band edges", "program": "VASP 6.6.1, with our DFT code for the band edges and the permittivity, and pydefect 0.10.1 for the correction", "known_error": "This sort of defect wasn't checked systematically, but donors' levels deeper than 0.1 eV were 0.4 eV from measured ones on average, and anion vacancies' 0.6 eV; formation energies were 0.5 eV off for Schottky and Frenkel pairs, nearly all in halides, and a like calculation of neutral oxygen vacancies was 0.8 eV off."}, "caution": "Some of these results are doubtful; see the notes after them.", "values": {"host_band_gap_eV": 0.38, "stable_charges": [0, -1], "transition_levels": [{"charges": "0/-1", "above_valence_band_eV": 0.33, "below_conduction_band_eV": 0.05}], "formation_energy_with_fermi_level_at_valence_band_top_eV": {"0": 2.42, "-1": 2.75, "-2": 3.23}, "formation_energy_with_fermi_level_in_mid_gap_eV": 2.42, "growth_for_these_energies": {"favours_the_defect": "most", "chemical_potentials_from_elements_at_0_K_eV": {"Si": -0.14}, "in_equilibrium_with": ["solid PtSb₂ from the Materials Project", "solid PtSi from the Materials Project"]}, "opposite_growth": {"chemical_potentials_from_elements_at_0_K_eV": {"Si": 0.0}, "in_equilibrium_with": ["elemental Si"], "adds_to_formation_energy_eV": 0.14}, "unpaired_electrons": {"0": 0, "-1": 1}}, "structure": {"cell": {"a": 6.358, "b": 6.375, "c": 11.552}, "sites": [["Pt", "8c", 0.0114, 0.1188, 0.1064], ["Si", "8c", 0.1449, 0.7344, 0.5739], ["Sb", "8c", 0.1161, 0.0066, 0.3271]], "relaxed_in": "r²SCAN", "starting_structure": "a measured one from the Crystallography Open Database"}, "ground_state": {"method": "r²SCAN", "program": "our DFT code", "energy_above_hull_meV_per_atom": 0, "magnetic_order": "none"}, "notes_on_the_results": {"notes": ["Charges from +2 to −2 were calculated, in a supercell of 96 atoms whose images lie 12.8 Å apart. There, at one mean-value k-point, away from Γ, VASP relaxed ten defect structures with PBEsol, and then, with r²SCAN, the best at each charge that the defect held. A relaxation stops, often at its first step in the second functional, once it is predicted to gain under 4 meV more in the first or 8 meV in the second, and that gain is counted. One that runs out of steps may have up to 50 meV left. The size correction (after Kumagai and Oba) uses a static permittivity of 27 to 30 by axis, from our DFT code's perturbation theory with r²SCAN. That functional gives this crystal a direct gap of only 0.39 eV, so the permittivity is a rough one, from a coarse k-mesh that avoids the points of high symmetry.", "Aligned by the mean electrostatic potential, HSE06's valence-band top lies 0.17 eV below r²SCAN's, and its conduction-band bottom level with r²SCAN's, whose gap is 0.21 eV with the supercell's settings. These values leave out spin–orbit coupling, which widens the ground state's gap by 0.02 eV. Unless it is said below, a deep level stays put while those edges move, so its depth changes by that edge's shift.", "At a charge of 0, its 3 nearest Pt (at first 2.41 to 2.44 Å away) move about 0.15 Å outwards, and its nearest Sb (at first 2.61 Å away) moves about 0.4 Å inwards. At a charge of −1, with one unpaired electron and 43% of the atoms' spin on two Pt and three Sb, its 3 nearest Pt (at first 2.41 to 2.44 Å away) move about 0.15 Å outwards, and its nearest Sb (at first 2.61 Å away) moves about 0.4 Å inwards.", "At a charge of −2, where it isn't stable, the last carriers may be the band's own, which only so small a cell holds near the defect. The level (0/−1) lies so near the conduction-band bottom that the charge −1 may not be stable.", "The remaining notes are on the crystal's structure and ground state.", "The ground state's band edges weren't searched for again with spin–orbit coupling, so its gap with that may be too wide.", "Without spin–orbit coupling, a narrow gap in r²SCAN of a compound of Sb, Te, Hg or Tl can be too wide as well as too narrow."]}, "run_times": {"this_property": ["Our DFT code, r²SCAN single point (24 atoms, 18 k-points): 10 s on 4 vCPUs (AMD EPYC).", "Our DFT code, HSE06 single point with band energies, 3 runs (24 atoms, 54 k-points): from 5.7 min (bands at 14 k-points) to 9.5 min (bands at 15 k-points) on 32 vCPUs (AMD EPYC), summing to 22 min.", "Our DFT code, r²SCAN single point with band energies (24 atoms, 75 k-points, bands at 4 k-points): 38 s on 4 vCPUs (AMD EPYC).", "Our DFT code, r²SCAN DFPT permittivity and Born charges with their ground state (24 atoms, 18 k-points): 25 min on 4 vCPUs (AMD EPYC).", "Our DFT code, r²SCAN DFPT Γ-point phonons with their ground state (24 atoms, 18 k-points): 31 min on 16 vCPUs (AMD EPYC).", "pydefect, finite-size charge corrections, 10 runs: 2 to 3 s each on 4 vCPUs, summing to 28 s.", "Its runs, timed or not, include those on the perfect crystal, and any on an element, but not those behind its hull of competing phases."]}}